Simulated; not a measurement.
{"case": "C in place of Si at the interface of CaF₂ on Si(111)", "method": "The results below are calculated by density functional theory, and not measured. Each follows the name of its functional. The learned potential PET-MAD relaxed 120 starting structures. From its lowest, r²SCAN in our DFT code (PAW, 500 eV, Gaussian smearing of 0.1 eV) relaxed 6 to 0.02 eV/Å on a shifted 3×3 k-mesh, and gave the listed sites' values on 6×6. The slab has a dipole correction. Its two ends are held, at the distance that PET-MAD's relaxation or else the clean cell gave, unless r²SCAN's stress across it was over 0.3 GPa and so reset that. HSE06, also in our DFT code, ran on the whole cell at r²SCAN's structures. Its value is its difference from r²SCAN on 3×3, added to r²SCAN's. Taking that on 2×2 instead moves the energies and shifts that are given by up to 0.01 eV. Band edges are the bulk crystal's in the same functional, placed in the cell by the potential at its atoms. For the lower density, only each region's lowest site, and any undistorted rival of a distorted one, were relaxed again by r²SCAN in a wider cell, with spin where they had it and values on 3×3. The meshes leave a change of under about 0.03 eV between the densities unresolved. A site has spin only where a moment is given. Nothing has spin–orbit coupling.", "check_against_measurements": "This method failed its check against measurements: at Si/SiO₂, r²SCAN missed six segregation energies from silicon's interior by 0.46 eV (root mean square), binding all five donors and acceptors 0.4 to 0.5 eV too weakly, and HSE06 did no better. Four energies that involve the oxide's interior put the dopant 2.5 to 4.6 eV too high there, and five potential steps missed measured changes in the band offset, mostly at unknown densities of dopant, by 1.06 eV, against 0.64 eV for guessing no change. No measurement tested the offsets themselves, which site is lowest, or any interface but SiO₂ on Si and on SiC.", "numerical_checks": "In 13 cases at insulators, r²SCAN single points in VASP came within 0.06 eV of our DFT code's for one segregation energy each and any shift, and a finer k-mesh moved those by up to 0.03 eV. A longer search found one lower site for that energy, of N by 0.18 eV, and a form of Se in Si that only a dense sheet can take.", "limits": "This is one ordered interface at 0 K, with one dopant atom in each cell. It has no steps, dislocations, vacancies, clusters or second phases, which can dominate a real sample, and nothing tests whether so much of the dopant would dissolve.", "interface": "Calculated figures here are r²SCAN's, unless another method is named. The slab has 30 Å of Si(111), at r²SCAN's lattice constant (a = 5.444 Å), under 14 Å of CaF₂. The CaF₂ is stretched by 0.1% in the plane. It is a (111) film of the fluorite structure, turned by 180° against the silicon (type B). Its first trilayer lacks its lower F, so Ca meets Si, over the atoms of the second Si plane (T4 sites). That was the lowest in r²SCAN of six such stackings, by 0.03 eV for each Ca at the interface. The film ends in F, and hydrogen closes the silicon's back. It was relaxed in r²SCAN with its top free, and its outer atoms at both ends are held from then on. Two dozen coolings of 3 ps with the learned potential PET-MAD, which began at 700 to 1900 K, reached no lower structure.", "definitions": "The segregation energy is that of the cell with C on the lowest site found at the interface, less that with it on the lowest found in one side's interior, both in place of Si. It is negative where the dopant prefers the interface, which reaches from about 4.5 Å under the boundary to 2.7 Å over it. The boundary is the height at which Si, below, meets CaF₂. The energies in sites count from that lowest site at the interface. Every cell is neutral and has one dopant, so in an interior too the dopants form a sheet. Its carriers can pass to the other side, 1 to 2 nm away, so that reference isn't a bulk crystal's at a set Fermi level. The shift, or potential step, is the rise that the dopant gives to the bands of CaF₂ against those of Si, from the electrostatic potential at each side's deep atoms. An offset is the edge of CaF₂ less that of Si. C was also tried as an interstitial, with DFT only where the potential put that near the lowest. Sites that replace different atoms are compared at the chemical potentials that the crystals Si and CaF₂ set. It wasn't tried in place of Ca or F, where it may lie lower.", "dopant_density_in_1e14_per_cm2": 1.95, "segregation_energy_eV": {"from the interior of Si": {"r2SCAN": -0.02, "HSE06": -0.02}}, "potential_step_eV": {"r2SCAN": 0.02, "HSE06": 0.02}, "lowest_site_at_the_interface": {"relaxed_in": "r2SCAN", "place": "the third atomic layer of Si", "sort": "in place of Si", "height_over_the_boundary_A": -4.3, "neighbours": "4 Si at 1.98 to 2.08 Å", "replaces_atom": 9}, "band_offsets_eV": {"r2SCAN": {"clean": {"valence": -6.19, "conduction": 1.06}, "doped": {"valence": -6.17, "conduction": 1.08}}, "HSE06": {"clean": {"valence": -7.03, "conduction": 1.26}, "doped": {"valence": -7.01, "conduction": 1.28}}}, "at_a_lower_density_in_r2SCAN": {"dopant_density_in_1e14_per_cm2": 0.49, "segregation_energy_eV": {"from the interior of Si": -0.05}, "potential_step_eV": -0.02, "neighbours_at_the_interface": "4 Si at 2.01 to 2.02 Å"}, "sites": [{"relaxed_in": "r2SCAN", "place": "the interior of Si", "sort": "in place of Si", "height_over_the_boundary_A": -13.7, "neighbours": "4 Si at 1.98 to 2.08 Å", "replaces_atom": 33, "counts_as_the_interface": false, "energy_eV": {"r2SCAN": 0.02, "HSE06": 0.02}}, {"relaxed_in": "r2SCAN", "place": "the sixth atomic layer of Si", "sort": "in place of Si", "height_over_the_boundary_A": -8.3, "neighbours": "4 Si at 1.98 to 2.08 Å", "replaces_atom": 21, "counts_as_the_interface": false, "energy_eV": {"r2SCAN": 0.01}}, {"relaxed_in": "r2SCAN", "place": "the third atomic layer of Si", "sort": "in place of Si", "height_over_the_boundary_A": -4.3, "neighbours": "4 Si at 1.98 to 2.08 Å", "replaces_atom": 9, "counts_as_the_interface": true, "energy_eV": {"r2SCAN": 0.0, "HSE06": 0.0}, "potential_step_eV": {"r2SCAN": 0.02, "HSE06": 0.02}}, {"relaxed_in": "r2SCAN", "place": "the second atomic layer of Si", "sort": "in place of Si", "height_over_the_boundary_A": -2.0, "neighbours": "4 Si at 1.96 to 2.13 Å and 1 Ca at 3.05 Å", "replaces_atom": 5, "counts_as_the_interface": true, "energy_eV": {"r2SCAN": 0.53}, "potential_step_eV": {"r2SCAN": -0.06}}, {"relaxed_in": "r2SCAN", "place": "the first atomic layer of Si", "sort": "in place of Si", "height_over_the_boundary_A": -1.3, "neighbours": "3 Si at 2.03 Å and 3 Ca at 3.21 to 3.22 Å", "replaces_atom": 1, "counts_as_the_interface": true, "energy_eV": {"r2SCAN": 0.48}, "potential_step_eV": {"r2SCAN": -0.07}}], "change_in_an_electrons_potential_energy": {"about": "In r²SCAN, with the dopant on that lowest site: the median over the other atoms in slices of 4 Å, against the deep atoms of Si.", "height_over_the_boundary_A": [-30, -27, -22, -17, -14, -10, -6, -2, 2, 6, 10, 14], "eV": [0.0, 0.0, 0.0, 0.0, 0.0, 0.04, -0.04, 0.07, 0.02, 0.02, 0.02, 0.03]}, "structures": {"about": "Cartesian positions in Å, both relaxed in r²SCAN. The doped one has the lowest site at the interface, and began from PET-MAD's relaxed structure. Atoms count from 1.", "cell": [[7.6995, 0.0, 0.0], [-3.8497, 6.668, 0.0], [0.0, 0.0, 59.1857]], "boundary_z": 38.24, "held_atoms": [73, 74, 75, 76, 77, 78, 79, 80, 81, 82, 83, 84, 129, 130, 131, 132, 133, 134, 135, 136, 137, 138, 139, 140], "clean": ["Si 3.850 6.663 37.141", "Si 1.926 3.330 37.141", "Si 5.776 3.329 37.141", "Si 0.001 6.664 37.141", "Si 0.001 4.441 36.246", "Si 3.851 4.441 36.246", "Si 5.775 1.107 36.246", "Si 1.925 1.107 36.247", "Si -0.001 4.440 33.898", "Si 3.849 4.440 33.898", "Si 5.774 1.106 33.898", "Si 1.924 1.106 33.898", "Si 3.849 2.218 33.118", "Si 1.924 5.552 33.118", "Si -1.926 5.552 33.118", "Si -0.001 2.218 33.118", "Si 3.847 2.218 30.761", "Si 1.923 5.552 30.760", "Si -1.927 5.552 30.760", "Si -0.002 2.218 30.761", "Si 3.848 6.663 29.975", "Si 1.923 3.329 29.975", "Si 5.772 3.329 29.975", "Si -0.002 6.663 29.975", "Si 3.847 6.663 27.618", "Si 1.923 3.329 27.618", "Si 5.772 3.329 27.618", "Si -0.002 6.663 27.618", "Si -0.002 4.440 26.833", "Si 3.848 4.440 26.833", "Si 5.772 1.106 26.833", "Si 1.922 1.106 26.833", "Si -0.003 4.441 24.476", "Si 3.847 4.441 24.476", "Si 5.772 1.107 24.476", "Si 1.922 1.107 24.476", "Si 3.847 2.218 23.690", "Si 1.922 5.552 23.690", "Si -1.927 5.552 23.690", "Si -0.002 2.218 23.690", "Si 3.847 2.219 21.333", "Si 1.922 5.553 21.334", "Si -1.927 5.552 21.333", "Si -0.002 2.219 21.333", "Si 3.847 6.664 20.548", "Si 1.922 3.330 20.548", "Si 5.772 3.330 20.548", "Si -0.002 6.664 20.548", "Si 3.848 6.664 18.191", "Si 1.923 3.330 18.191", "Si 5.773 3.330 18.191", "Si -0.002 6.665 18.191", "Si -0.002 4.442 17.406", "Si 3.848 4.442 17.406", "Si 5.773 1.108 17.406", "Si 1.923 1.108 17.406", "Si -0.002 4.443 15.049", "Si 3.848 4.443 15.049", "Si 5.773 1.109 15.049", "Si 1.923 1.109 15.049", "Si 3.848 2.220 14.264", "Si 1.924 5.554 14.264", "Si -1.926 5.554 14.264", "Si -0.001 2.220 14.264", "Si 3.849 2.221 11.908", "Si 1.924 5.555 11.908", "Si -1.926 5.555 11.908", "Si -0.001 2.221 11.908", "Si 3.849 6.666 11.122", "Si 1.924 3.332 11.122", "Si 5.774 3.332 11.122", "Si -0.001 6.666 11.122", "Si 0.000 0.000 8.771", "Si 1.925 3.334 8.771", "Si -1.925 3.334 8.771", "Si 3.850 0.000 8.771", "Si 0.000 4.445 7.985", "Si 3.850 4.445 7.985", "Si 5.775 1.111 7.985", "Si 1.925 1.111 7.985", "H 0.000 4.445 6.500", "H 3.850 4.445 6.500", "H 5.775 1.111 6.500", "H 1.925 1.111 6.500", "Ca 3.853 4.442 39.338", "Ca 1.927 1.108 39.338", "Ca 5.777 1.108 39.338", "Ca 0.003 4.442 39.338", "F 3.852 2.219 40.123", "F -1.922 5.554 40.122", "F 1.926 5.554 40.123", "F 0.003 2.220 40.122", "F 3.853 4.444 41.698", "F 1.928 1.109 41.700", "F 5.778 1.110 41.699", "F 0.003 4.443 41.700", "Ca 3.853 2.221 42.485", "Ca -1.921 5.555 42.484", "Ca 1.929 5.555 42.485", "Ca 0.004 2.221 42.484", "F -3.847 6.666 43.268", "F 1.929 3.333 43.268", "F -1.922 3.333 43.268", "F 0.004 6.667 43.268", "F 3.853 2.222 44.838", "F -1.921 5.556 44.838", "F 1.928 5.556 44.838", "F 0.004 2.222 44.837", "Ca -3.846 6.667 45.621", "Ca 1.928 3.333 45.622", "Ca -1.922 3.333 45.621", "Ca 0.003 6.667 45.622", "F 3.853 4.445 46.404", "F 1.928 1.111 46.404", "F 5.778 1.111 46.404", "F 0.003 4.444 46.404", "F -3.848 6.668 47.976", "F 1.927 3.334 47.976", "F -1.923 3.334 47.976", "F 0.002 6.668 47.975", "Ca 3.852 4.445 48.759", "Ca 1.927 1.111 48.760", "Ca 5.777 1.111 48.759", "Ca 0.002 4.445 48.759", "F 3.851 2.223 49.549", "F -1.923 5.557 49.549", "F 1.926 5.557 49.549", "F 0.002 2.223 49.548", "F 3.850 4.446 51.096", "F 1.925 1.112 51.096", "F 5.775 1.113 51.096", "F 0.000 4.445 51.096", "Ca 3.850 2.224 51.884", "Ca -1.925 5.558 51.884", "Ca 1.925 5.557 51.884", "Ca 0.000 2.224 51.884", "F 0.000 0.001 52.679", "F 1.925 3.335 52.679", "F -1.925 3.335 52.680", "F 3.850 0.001 52.679"], "doped": ["Si 3.867 6.668 37.173", "Si 1.880 3.369 37.101", "Si 5.853 3.369 37.101", "Si 0.017 6.599 37.102", "Si 0.017 4.447 35.994", "Si 3.866 4.435 36.302", "Si 5.782 1.117 36.302", "Si 1.950 1.117 36.301", "C 0.019 4.446 34.009", "Si 3.869 4.447 33.984", "Si 5.790 1.114 33.984", "Si 1.943 1.113 33.985", "Si 3.866 2.226 33.245", "Si 1.717 5.429 33.338", "Si -1.681 5.428 33.337", "Si 0.016 2.486 33.339", "Si 3.865 2.226 30.899", "Si 1.889 5.530 30.982", "Si -1.856 5.529 30.982", "Si 0.016 2.285 30.982", "Si 3.866 6.670 30.314", "Si 1.937 3.339 30.128", "Si 5.792 3.338 30.128", "Si 0.016 6.668 30.128", "Si 3.866 6.671 27.906", "Si 1.938 3.338 27.783", "Si 5.793 3.339 27.784", "Si 0.016 6.668 27.784", "Si 0.015 4.449 26.998", "Si 3.864 4.466 27.039", "Si 5.806 1.106 27.039", "Si 1.925 1.106 27.039", "Si 0.014 4.448 24.648", "Si 3.864 4.461 24.677", "Si 5.800 1.108 24.677", "Si 1.928 1.108 24.677", "Si 3.864 2.226 23.911", "Si 1.941 5.561 23.874", "Si -1.914 5.561 23.874", "Si 0.014 2.223 23.874", "Si 3.862 2.225 21.544", "Si 1.939 5.560 21.518", "Si -1.914 5.560 21.518", "Si 0.013 2.224 21.518", "Si 3.861 6.671 20.730", "Si 1.940 3.335 20.741", "Si 5.783 3.335 20.741", "Si 0.012 6.675 20.741", "Si 3.860 6.670 18.374", "Si 1.937 3.335 18.382", "Si 5.782 3.335 18.382", "Si 0.010 6.673 18.382", "Si 0.009 4.448 17.599", "Si 3.859 4.447 17.591", "Si 5.783 1.114 17.591", "Si 1.935 1.114 17.591", "Si 0.007 4.447 15.239", "Si 3.857 4.447 15.233", "Si 5.781 1.113 15.233", "Si 1.932 1.113 15.233", "Si 3.856 2.225 14.446", "Si 1.931 5.558 14.449", "Si -1.918 5.558 14.449", "Si 0.006 2.225 14.449", "Si 3.853 2.224 12.089", "Si 1.928 5.557 12.091", "Si -1.921 5.557 12.091", "Si 0.004 2.224 12.091", "Si 3.853 6.669 11.304", "Si 1.928 3.335 11.303", "Si 5.778 3.335 11.303", "Si 0.003 6.669 11.303", "Si 0.000 0.000 8.951", "Si 1.925 3.334 8.951", "Si -1.925 3.334 8.951", "Si 3.850 0.000 8.951", "Si 0.000 4.445 8.165", "Si 3.850 4.445 8.165", "Si 5.775 1.111 8.165", "Si 1.925 1.111 8.165", "H 0.000 4.445 6.680", "H 3.850 4.445 6.680", "H 5.775 1.111 6.680", "H 1.925 1.111 6.680", "Ca 3.865 4.457 39.323", "Ca 1.931 1.107 39.323", "Ca 5.801 1.106 39.324", "Ca 0.015 4.446 39.335", "F 3.865 2.223 40.067", "F -1.914 5.559 40.126", "F 1.942 5.559 40.127", "F 0.014 2.219 40.126", "F 3.861 4.436 41.689", "F 1.945 1.117 41.687", "F 5.778 1.116 41.690", "F 0.011 4.446 41.699", "Ca 3.860 2.223 42.472", "Ca -1.914 5.557 42.479", "Ca 1.935 5.557 42.480", "Ca 0.011 2.224 42.479", "F -3.839 6.669 43.257", "F 1.935 3.334 43.264", "F -1.915 3.335 43.263", "F 0.009 6.669 43.264", "F 3.857 2.223 44.829", "F -1.919 5.558 44.834", "F 1.934 5.558 44.833", "F 0.007 2.222 44.834", "Ca -3.843 6.669 45.618", "Ca 1.932 3.334 45.617", "Ca -1.919 3.334 45.616", "Ca 0.007 6.669 45.617", "F 3.855 4.445 46.401", "F 1.932 1.112 46.401", "F 5.780 1.112 46.401", "F 0.007 4.446 46.400", "F -3.846 6.669 47.973", "F 1.929 3.335 47.973", "F -1.921 3.335 47.973", "F 0.004 6.668 47.973", "Ca 3.853 4.446 48.757", "Ca 1.928 1.112 48.758", "Ca 5.778 1.112 48.757", "Ca 0.003 4.446 48.757", "F 3.852 2.223 49.547", "F -1.923 5.557 49.547", "F 1.927 5.557 49.548", "F 0.002 2.223 49.547", "F 3.850 4.446 51.096", "F 1.925 1.112 51.096", "F 5.775 1.113 51.096", "F 0.000 4.445 51.096", "Ca 3.850 2.224 51.884", "Ca -1.925 5.558 51.884", "Ca 1.925 5.557 51.884", "Ca 0.000 2.224 51.884", "F 0.000 0.001 52.679", "F 1.925 3.335 52.679", "F -1.925 3.335 52.680", "F 3.850 0.001 52.679"]}, "run_times": ["r²SCAN relaxation in our DFT code, 7 runs (140 to 141 atoms): 87 to 179 s each on 16 vCPUs (AMD EPYC).", "search of the dopant's sites with the learned potential PET-MAD (140 atoms): 249 s on 16 vCPUs (Intel Xeon).", "r²SCAN single point in our DFT code, 16 runs (2 to 140 atoms): 4 to 438 s each on 16 vCPUs (AMD EPYC).", "HSE06 single point in our DFT code, 3 runs (140 atoms): 132 to 145 s each on 32 vCPUs (AMD EPYC).", "HSE06 single point in our DFT code, 3 runs (140 atoms): 100 to 126 s each on 16 vCPUs (AMD EPYC).", "r²SCAN relaxation in our DFT code, 3 runs (560 atoms): 264 to 700 s each on 60 vCPUs (AMD EPYC, Intel Xeon).", "r²SCAN single point in our DFT code, 3 runs (560 atoms): 695 to 936 s each on 60 vCPUs (AMD EPYC, Intel Xeon).", "r²SCAN band edges of a bulk crystal in our DFT code, 4 runs (2 to 3 atoms): 4 to 8 s each on 16 vCPUs (AMD EPYC).", "HSE06 band edges of a bulk crystal in our DFT code, 2 runs (2 to 3 atoms): 6 to 12 s each on 16 vCPUs (AMD EPYC)."]}